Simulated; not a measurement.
{"material": "amorphous SiO₂/largely crystalline HfO₂ with an oxide layer of 75% Ca and 25% Ra", "family": "dipole layers between amorphous silica and largely crystalline hafnia", "design": {"dopant": "Ca", "codopant": "Ra", "share": 25}, "added_cations_1e14_per_cm2": {"Ca": 5.44, "Ra": 1.81}, "method": "Learned potentials made this structure. NEP89 quenched the two films, and PET-MAD relaxed them, and then, with every mass set to 25 u, melted the middle of the stack at 5000 K, held it at 3200 K for 4.5 ps, cooled it to 1400 K in 9 ps and then to 100 K, and relaxed it. r²SCAN at 500 eV (PAW, Γ point, dipole correction) then relaxed it for up to 12 steps, towards 0.12 eV/Å. Atoms tagged 0 stayed where the potentials put them, and those tagged 2 moved as one body. The undoped stacks' and crystalline oxides' values were calculated beforehand in the DFT code, with the same PAW files. A threshold shift is the vacuum step of a blank, which is the same stack with a layer of HfO₂, less this stack's.", "check_against_measurements": "This method missed its check: for six elements, differences between mean shifts were 0.32 V off, where 0.25 was allowed and predicting no change gives 0.44. That supports a large change's direction, and not its size. The other quantities are unchecked. No measured shift was compared for Ca. No measured shift was compared for Ra.", "limits": "There is no silicon channel, gate metal or fixed charge, and the layer was put at the interface by hand. The potentials have no explicit long-range electrostatics. PET-MAD's energies favour large dipoles more than r²SCAN's do, so it probably exaggerates differences between layers. The slab's free faces can set its gap. The melt's height is fixed by an assumed volume for each oxide, which the added thickness mostly repeats.", "note": "This is one small glass. Its step scatters from glass to glass by 0.6 to 1.2 V, depending on the layer, so only the mean of many is a prediction. A state's shares are as the DFT code divides it among the atoms, and another division would give other shares.", "zero_of_the_shifts": "The blank only adds HfO₂ to HfO₂, which should shift nothing, yet its vacuum step lies 0.26 ± 0.05 V from that of the stack with no layer, for an unknown cause. So the zero of these shifts is unsure by about that much, and those from the blank were mostly more negative than the measured ones.", "threshold_shift_of_all_cells_V": {"mean": -1.107, "standard_error": 0.083, "cells": 127, "mean_from_the_stack_with_no_layer": -0.846}, "r2SCAN": {"vacuum_step_hafnia_less_silica_eV": 1.05, "slab_gap_eV": 2.796, "highest_filled_state_shares": {"O": 0.95, "Si": 0.0, "Hf": 0.04, "Ra": 0.0, "Ca": 0.0}, "lowest_empty_state_shares": {"O": 0.68, "Si": 0.23, "Hf": 0.0, "Ra": 0.01, "Ca": 0.08}, "threshold_shift_V": -2.667, "largest_force_left_eV_per_angstrom": 1.67, "dopants": {"Ca": {"effective_coordination_number": 4.34, "oxygen_bond_angstrom": 2.311, "share_of_its_oxygens_on_Si": 0.62, "share_of_its_oxygens_on_Hf": 0.42}, "Ra": {"effective_coordination_number": 5.54, "oxygen_bond_angstrom": 2.731, "share_of_its_oxygens_on_Si": 0.23, "share_of_its_oxygens_on_Hf": 0.77}}, "Si_O_Si_bridges": 43, "oxygens_on_one_Si": 10, "O_O_bonds": 0}, "structure_from_the_learned_potentials": {"cell_angstrom": [10.5, 10.5, 29.0], "elements": "O O O O Si O Si O O O O O Si O O Si Si Si O Si Si O O O Si O Si O O Si O O O Si O O O O O Si Si O O Si O O O O O Si Si O O O O O O Si Si O Si O O O Si Si O O Si O O Si O O Hf Hf O O O O O O O O O Hf Hf O Hf O Hf Hf Hf Hf O O Hf O Hf O O O O O O O O Hf Hf O Hf Hf Hf O O O Hf O O O O O O Hf O Hf O O O O O O Hf Hf O O O Hf O O O O Hf Hf O O Ra Ca Ca Ra Ca O Ca O O O Ca O O Ca", "tags": "1011000011011110101110010000111011011111000100010111010000001110010100101121121211222112121112222122121112122222112222212112111112122121111222121111111111111111", "positions_angstrom": [[4.706, 7.884, 10.451], [8.443, 6.073, 7.808], [8.101, 5.944, 13.084], [5.612, 10.099, 11.872], [9.724, 2.888, 8.289], [2.887, 0.908, 7.994], [4.263, 3.494, 6.962], [10.034, 6.24, 5.798], [1.423, 2.912, 12.726], [2.597, 1.889, 10.546], [4.219, 4.968, 6.295], [8.614, 6.623, 10.319], [3.531, 1.75, 9.238], [6.174, 6.139, 9.176], [4.025, 3.208, 12.218], [7.697, 0.242, 5.819], [3.307, 9.926, 13.903], [8.454, 5.959, 6.175], [6.801, 1.811, 10.966], [4.09, 4.851, 12.103], [6.506, 6.11, 13.322], [3.634, 6.554, 8.156], [2.22, 6.694, 5.992], [8.538, 3.195, 12.035], [1.938, 1.7, 6.907], [7.77, 4.581, 5.585], [6.352, 8.117, 6.079], [4.83, 7.526, 5.934], [7.518, 4.154, 9.751], [6.024, 0.457, 10.565], [0.599, 6.178, 11.089], [3.028, 2.708, 6.206], [8.914, 8.768, 8.782], [7.778, 5.692, 9.254], [8.655, 2.882, 7.102], [9.069, 2.021, 9.547], [6.037, 7.594, 12.801], [5.717, 4.995, 12.433], [3.884, 5.381, 10.488], [8.069, 2.839, 10.561], [7.491, 9.409, 8.462], [9.236, 10.458, 5.376], [0.541, 7.594, 7.893], [2.709, 2.176, 12.207], [6.641, 9.567, 5.347], [3.904, 3.24, 8.554], [10.012, 4.357, 8.924], [6.917, 9.861, 9.847], [6.643, 8.289, 7.661], [4.662, 6.502, 9.559], [9.195, 7.014, 13.763], [3.678, 8.777, 12.7], [7.672, 0.173, 7.453], [3.112, 5.694, 13.002], [0.144, 10.117, 7.66], [0.609, 8.67, 5.492], [5.844, 3.1, 6.791], [0.024, 8.908, 8.741], [0.727, 7.261, 6.292], [7.322, 1.73, 5.267], [9.946, 7.31, 10.972], [2.038, 9.2, 14.494], [9.622, 7.951, 12.43], [1.306, 0.767, 5.735], [0.179, 10.134, 6.03], [5.064, 8.55, 11.918], [0.671, 2.4, 7.708], [0.364, 8.578, 10.276], [3.73, 6.478, 6.559], [7.495, 7.1, 5.533], [4.828, 0.888, 9.608], [7.357, 3.101, 6.173], [5.002, 3.665, 18.184], [7.234, 9.922, 17.152], [7.359, 7.192, 23.305], [0.974, 3.684, 19.621], [5.506, 2.616, 15.493], [8.506, 1.943, 23.733], [4.969, 1.916, 20.107], [8.833, 3.694, 21.92], [10.148, 5.414, 20.093], [10.117, 8.872, 20.092], [3.256, 5.439, 23.73], [0.859, 3.69, 21.727], [0.82, 8.942, 23.686], [1.024, 0.241, 19.56], [3.527, 2.01, 18.567], [8.508, 8.941, 23.733], [6.423, 3.626, 19.623], [6.107, 3.695, 21.72], [5.693, 4.371, 16.323], [6.236, 0.198, 19.523], [1.132, 7.228, 19.609], [7.359, 3.693, 23.306], [3.262, 8.946, 23.729], [6.066, 8.944, 23.674], [4.698, 8.945, 22.2], [7.475, 5.376, 19.872], [9.95, 8.943, 22.211], [3.261, 1.943, 23.729], [4.968, 5.503, 20.076], [3.578, 3.693, 21.912], [7.494, 9.086, 19.744], [2.183, 5.441, 19.918], [2.236, 1.986, 20.053], [3.582, 7.193, 21.92], [2.431, 3.674, 18.085], [4.698, 1.945, 22.199], [7.362, 0.191, 23.306], [0.817, 1.944, 23.688], [9.95, 1.944, 22.212], [2.112, 3.691, 23.31], [8.976, 8.866, 18.408], [5.016, 0.606, 17.858], [8.831, 7.196, 21.915], [6.062, 5.444, 23.677], [2.112, 7.193, 23.311], [6.108, 7.191, 21.718], [0.861, 7.196, 21.726], [2.385, 6.994, 17.931], [3.582, 0.196, 21.913], [3.926, 5.184, 16.408], [10.163, 10.401, 18.008], [2.116, 0.192, 23.311], [6.23, 5.815, 14.888], [6.273, 7.253, 19.594], [0.048, 6.127, 13.932], [10.245, 2.0, 19.995], [7.372, 1.908, 19.181], [0.814, 5.447, 23.678], [7.714, 7.19, 18.022], [8.504, 5.446, 23.729], [4.695, 5.442, 22.202], [3.666, 5.5, 18.487], [6.066, 1.946, 23.673], [2.094, 8.982, 19.729], [10.289, 4.135, 17.852], [8.904, 5.526, 18.459], [4.997, 8.982, 19.977], [8.834, 0.193, 21.92], [0.86, 0.192, 21.731], [6.109, 0.192, 21.72], [5.988, 0.612, 15.952], [9.946, 5.446, 22.205], [4.617, 10.052, 14.921], [8.594, 7.725, 15.021], [9.06, 1.904, 17.031], [1.754, 7.502, 12.954], [6.689, 7.784, 16.151], [1.418, 5.446, 15.997], [1.44, 5.333, 9.203], [7.461, 1.086, 14.796], [6.664, 2.487, 13.291], [3.151, 0.846, 13.057], [5.098, 7.069, 17.975], [7.429, 4.336, 17.451], [3.536, 9.01, 18.063], [10.193, 7.166, 18.087], [2.335, 0.527, 17.977], [10.366, 4.356, 12.411]]}, "structure_after_r2SCAN": {"cell_angstrom": [10.5, 10.5, 29.0], "elements": "O O O O Si O Si O O O O O Si O O Si Si Si O Si Si O O O Si O Si O O Si O O O Si O O O O O Si Si O O Si O O O O O Si Si O O O O O O Si Si O Si O O O Si Si O O Si O O Si O O Hf Hf O O O O O O O O O Hf Hf O Hf O Hf Hf Hf Hf O O Hf O Hf O O O O O O O O Hf Hf O Hf Hf Hf O O O Hf O O O O O O Hf O Hf O O O O O O Hf Hf O O O Hf O O O O Hf Hf O O Ra Ca Ca Ra Ca O Ca O O O Ca O O Ca", "tags": "1011000011011110101110010000111011011111000100010111010000001110010100101121121211222112121112222122121112122222112222212112111112122121111222121111111111111111", "positions_angstrom": [[4.419, 8.035, 10.397], [8.443, 6.073, 7.808], [7.705, 6.281, 13.193], [5.243, 10.419, 11.573], [9.724, 2.888, 8.289], [2.887, 0.908, 7.994], [4.263, 3.494, 6.962], [10.034, 6.24, 5.798], [1.454, 3.39, 11.676], [3.086, 1.592, 10.544], [4.219, 4.968, 6.295], [8.5, 6.691, 10.309], [3.765, 1.685, 9.102], [6.092, 6.263, 9.252], [4.005, 3.409, 12.248], [7.697, 0.242, 5.819], [2.988, 10.275, 13.931], [8.454, 5.959, 6.175], [6.844, 1.921, 10.932], [3.887, 5.07, 12.131], [6.146, 6.655, 13.399], [3.634, 6.554, 8.156], [2.22, 6.694, 5.992], [8.536, 3.48, 11.966], [1.938, 1.7, 6.907], [7.77, 4.581, 5.585], [6.352, 8.117, 6.079], [4.83, 7.526, 5.934], [7.449, 4.207, 9.657], [6.116, 0.588, 10.392], [0.414, 6.253, 11.228], [3.028, 2.708, 6.206], [8.912, 8.746, 8.718], [7.689, 5.772, 9.239], [8.655, 2.882, 7.102], [9.063, 2.053, 9.556], [5.798, 8.044, 12.662], [5.421, 5.454, 12.561], [3.79, 5.475, 10.492], [8.1, 2.967, 10.524], [7.491, 9.409, 8.462], [9.236, 10.458, 5.376], [0.541, 7.594, 7.893], [2.715, 2.377, 11.984], [6.641, 9.567, 5.347], [3.904, 3.24, 8.554], [10.012, 4.357, 8.924], [7.021, 9.852, 9.914], [6.643, 8.289, 7.661], [4.555, 6.612, 9.568], [8.882, 7.322, 13.748], [3.404, 9.178, 12.651], [7.672, 0.173, 7.453], [2.76, 5.829, 12.907], [0.144, 10.117, 7.66], [0.609, 8.67, 5.492], [5.844, 3.1, 6.791], [0.024, 8.908, 8.741], [0.727, 7.261, 6.292], [7.322, 1.73, 5.267], [9.807, 7.396, 10.98], [1.748, 9.45, 14.472], [9.383, 8.138, 12.36], [1.306, 0.767, 5.735], [0.179, 10.134, 6.03], [4.738, 8.881, 11.79], [0.671, 2.4, 7.708], [0.303, 8.624, 10.293], [3.73, 6.478, 6.559], [7.495, 7.1, 5.533], [5.219, 0.997, 9.107], [7.357, 3.101, 6.173], [4.347, 4.842, 18.295], [6.748, 10.866, 17.011], [6.648, 8.453, 23.418], [0.311, 4.946, 19.713], [4.993, 3.521, 15.684], [7.796, 3.203, 23.846], [4.254, 3.156, 20.214], [8.122, 4.954, 22.033], [9.472, 6.675, 20.213], [9.427, 10.121, 20.196], [2.545, 6.699, 23.843], [0.148, 4.95, 21.84], [0.109, 10.202, 23.798], [0.341, 1.506, 19.658], [2.856, 3.244, 18.65], [7.797, 10.201, 23.846], [5.732, 4.89, 19.761], [5.396, 4.955, 21.833], [5.016, 5.344, 16.413], [5.546, 1.475, 19.723], [0.499, 8.514, 19.763], [6.648, 4.953, 23.419], [2.551, 10.206, 23.842], [5.355, 10.204, 23.787], [3.987, 10.205, 22.313], [6.807, 6.617, 19.993], [9.239, 10.203, 22.324], [2.55, 3.203, 23.842], [4.294, 6.724, 20.167], [2.867, 4.953, 22.025], [6.809, 10.382, 19.748], [1.515, 6.683, 19.995], [1.558, 3.234, 20.122], [2.872, 8.454, 22.033], [1.788, 4.922, 18.181], [3.987, 3.205, 22.312], [6.651, 1.452, 23.419], [0.106, 3.204, 23.801], [9.239, 3.204, 22.325], [1.401, 4.952, 23.423], [8.342, 10.106, 18.479], [4.483, 1.714, 17.935], [8.12, 8.456, 22.028], [5.35, 6.704, 23.79], [1.401, 8.453, 23.424], [5.398, 8.452, 21.831], [0.15, 8.456, 21.839], [1.843, 8.335, 18.165], [2.87, 1.456, 22.026], [3.339, 6.361, 16.472], [9.522, 11.642, 18.083], [1.405, 1.453, 23.424], [5.724, 6.662, 14.898], [5.623, 8.507, 19.693], [-0.305, 6.385, 13.977], [9.562, 3.261, 20.07], [6.685, 3.161, 19.361], [0.103, 6.707, 23.791], [7.115, 8.401, 18.14], [7.793, 6.706, 23.842], [3.984, 6.703, 22.315], [3.034, 6.724, 18.56], [5.355, 3.206, 23.786], [1.421, 10.281, 19.892], [9.622, 5.387, 17.966], [8.254, 6.752, 18.591], [4.334, 10.215, 20.125], [8.123, 1.453, 22.033], [0.149, 1.452, 21.844], [5.398, 1.452, 21.833], [5.421, 1.473, 15.99], [9.235, 6.706, 22.318], [4.232, 10.596, 14.949], [8.308, 8.14, 14.963], [8.331, 3.212, 17.237], [1.549, 7.68, 12.976], [6.239, 8.682, 16.154], [0.645, 7.116, 16.265], [1.391, 4.832, 9.809], [6.855, 1.903, 14.766], [6.476, 3.076, 13.106], [2.653, 1.228, 13.169], [4.508, 8.29, 18.073], [6.739, 5.572, 17.549], [2.962, 10.266, 18.271], [9.6, 8.41, 18.185], [1.72, 1.74, 18.064], [10.318, 4.561, 12.676]]}, "run_times": ["melt and quench of 2 cells with the learned potential PET-MAD, 64 runs (160 atoms): 3,443 to 6,582 s each on 4 vCPUs (AMD EPYC, Intel Xeon).", "r²SCAN relaxation, 127 runs (160 atoms): 231 to 2,718 s each on 16 vCPUs (AMD EPYC, Intel Xeon).", "HSE06 single point, 4 runs (160 atoms): 812 to 946 s each on 16 vCPUs (Intel Xeon)."]}